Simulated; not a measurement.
{"series": "on several surfaces: Co(iPr-amd)₂ binds at X–H and loses iPr-amd as HiPr-amd", "what_changes": "the surface", "about": "These values are gathered from the members' own records, and the series may have further members that aren't given here. A pair of members is compared in the methods that have both. The methods disagree on it if two put it in opposite orders, each by more than any stated margin, and it's otherwise too close to tell if one is within that margin. Signs are counted likewise. A percentage is null where the mean size is within the margin. Agreement between methods doesn't show that they're right.", "quantities": [{"quantity": "the barrier from the lowest earlier minimum on the surface to the saddle, in eV"}, {"quantity": "the largest rise on the whole way from the reactants to the products, any desorption included, in eV", "methods_and_checks": [{"for": ["Si(100)-(2×1), with one H on each dimer atom"], "about": "Plane-wave PAW DFT on slabs in the DFT code, with no zero-point terms. A learned potential proposed the structures, r²SCAN+rVV10 converged them, and any other method is a single point on those. This sort of step hasn't been checked against measurements. Where 17 of our saddles' energies from the gas were set against experiments, mostly for small molecules on silicon and metals, r²SCAN+rVV10 was off by 0.38 eV on average (70% of their mean size), and too low in 16. On the same structures the error was 0.30 eV (55%) in rev-vdW-DF2, 0.28 eV (51%) in RPBE. RPBE has no dispersion term, so can put a state that dispersion binds, as it does a large adsorbed molecule, far too high. The methods' agreement is therefore also counted without it."}, {"for": ["hydroxylated α-Al₂O₃(0001), with 15.3 bridging OH per nm²", "α-cristobalite SiO₂(101) with 4.9 single silanols per nm²", "β-Si₃N₄(0001) with 6.0 NH₂ and 6.0 NH per nm²"], "about": "Plane-wave PAW DFT on slabs in the DFT code, with no zero-point terms. A learned potential proposed the structures, r²SCAN+rVV10 converged them, and any other method is a single point on those. This sort of step missed our check against measurements. Against 4 measured apparent activation energies, of silanes with silica's OH and of water with Al–CH₃, with zero-point terms added, r²SCAN+rVV10 was off by 0.27 eV on average (31% of their mean size), and too low in 2. On the same structures the error was 0.26 eV (30%) in HSE06-D3(BJ), 0.28 eV (33%) in rev-vdW-DF2, 0.48 eV (56%) in RPBE. Of 5 differences over 0.3 eV between those cases, r²SCAN+rVV10 had the right sign in 3, and was off by 0.45 eV (55%) on average. One reference was measured in supercritical CO₂, and one is our slope through two measured rates. No barrier of a metal precursor, or on a nitride, was checked. As a rough test of energies, one molecule's ligand exchanges in r²SCAN+rVV10 released this share of a whole cycle's measured heat, which includes the film's condensation: 72% for Al₂O₃. RPBE has no dispersion term, so can put a state that dispersion binds, as it does a large adsorbed molecule, far too high. The methods' agreement is therefore also counted without it."}], "members": [{"member": "Si(100)-(2×1), with one H on each dimer atom", "note": "Its own record lists a doubt.", "r²SCAN+rVV10": 1.57, "HSE06-D3(BJ)": 1.62, "rev-vdW-DF2": 1.38, "RPBE": 2.86}, {"member": "hydroxylated α-Al₂O₃(0001), with 15.3 bridging OH per nm²", "note": "Its own record lists a doubt. Its largest rise ends at a product far above its lowest.", "r²SCAN+rVV10": 1.18, "HSE06-D3(BJ)": 1.19, "rev-vdW-DF2": 1.1, "RPBE": 3.1, "ωB97M-V": 1.28}, {"member": "α-cristobalite SiO₂(101) with 4.9 single silanols per nm²", "note": "Its own record lists a doubt.", "r²SCAN+rVV10": 1.44, "HSE06-D3(BJ)": 1.39, "rev-vdW-DF2": 1.31, "RPBE": 1.1, "ωB97M-V": 1.45}, {"member": "β-Si₃N₄(0001) with 6.0 NH₂ and 6.0 NH per nm²", "note": "Its own record lists a doubt. Its path starts with a bond already parted, so its barrier may be only a later part's.", "r²SCAN+rVV10": 1.42, "HSE06-D3(BJ)": 1.39, "rev-vdW-DF2": 1.43, "RPBE": 2.69, "ωB97M-V": 1.42}], "agreement": {"margin": 0.03, "all methods but RPBE": {"on_each_member's_sign": {"agree": 4, "disagree": 0}, "on_each_pair's_order": {"agree": 4, "disagree": 1, "too_close_to_tell": 1}}, "all methods": {"on_each_member's_sign": {"agree": 4, "disagree": 0}, "on_each_pair's_order": {"agree": 1, "disagree": 4, "too_close_to_tell": 1}}, "HSE06-D3(BJ) against r²SCAN+rVV10": {"on_each_member's_sign": {"agree": 4, "disagree": 0}, "on_each_pair's_order": {"agree": 5, "disagree": 0, "too_close_to_tell": 1}, "mean_difference": -0.005, "mean_absolute_difference_as_percent_of_the_mean_size": 2.5, "mean_absolute_difference_in_changes_between_members_as_percent_of_their_mean_size": 28.6}, "rev-vdW-DF2 against r²SCAN+rVV10": {"on_each_member's_sign": {"agree": 4, "disagree": 0}, "on_each_pair's_order": {"agree": 4, "disagree": 1, "too_close_to_tell": 1}, "mean_difference": -0.0975, "mean_absolute_difference_as_percent_of_the_mean_size": 7.3, "mean_absolute_difference_in_changes_between_members_as_percent_of_their_mean_size": 54.6}, "ωB97M-V against r²SCAN+rVV10": {"on_each_member's_sign": {"agree": 3, "disagree": 0}, "on_each_pair's_order": {"agree": 2, "disagree": 0, "too_close_to_tell": 1}, "mean_difference": 0.0367, "mean_absolute_difference_as_percent_of_the_mean_size": 2.7, "mean_absolute_difference_in_changes_between_members_as_percent_of_their_mean_size": 38.5}, "RPBE against r²SCAN+rVV10": {"on_each_member's_sign": {"agree": 4, "disagree": 0}, "on_each_pair's_order": {"agree": 2, "disagree": 3, "too_close_to_tell": 1}, "mean_difference": 1.04, "mean_absolute_difference_as_percent_of_the_mean_size": 85.9, "mean_absolute_difference_in_changes_between_members_as_percent_of_their_mean_size": 571.4}}}, {"quantity": "the saddle's energy from the gas, in eV", "methods_and_checks": [{"for": ["Si(100)-(2×1), with one H on each dimer atom"], "about": "Plane-wave PAW DFT on slabs in the DFT code, with no zero-point terms. A learned potential proposed the structures, r²SCAN+rVV10 converged them, and any other method is a single point on those. This sort of step hasn't been checked against measurements. Where 17 of our saddles' energies from the gas were set against experiments, mostly for small molecules on silicon and metals, r²SCAN+rVV10 was off by 0.38 eV on average (70% of their mean size), and too low in 16. On the same structures the error was 0.30 eV (55%) in rev-vdW-DF2, 0.28 eV (51%) in RPBE. RPBE has no dispersion term, so can put a state that dispersion binds, as it does a large adsorbed molecule, far too high. The methods' agreement is therefore also counted without it."}, {"for": ["hydroxylated α-Al₂O₃(0001), with 15.3 bridging OH per nm²", "α-cristobalite SiO₂(101) with 4.9 single silanols per nm²", "β-Si₃N₄(0001) with 6.0 NH₂ and 6.0 NH per nm²"], "about": "Plane-wave PAW DFT on slabs in the DFT code, with no zero-point terms. A learned potential proposed the structures, r²SCAN+rVV10 converged them, and any other method is a single point on those. This sort of step missed our check against measurements. Against 4 measured apparent activation energies, of silanes with silica's OH and of water with Al–CH₃, with zero-point terms added, r²SCAN+rVV10 was off by 0.27 eV on average (31% of their mean size), and too low in 2. On the same structures the error was 0.26 eV (30%) in HSE06-D3(BJ), 0.28 eV (33%) in rev-vdW-DF2, 0.48 eV (56%) in RPBE. Of 5 differences over 0.3 eV between those cases, r²SCAN+rVV10 had the right sign in 3, and was off by 0.45 eV (55%) on average. One reference was measured in supercritical CO₂, and one is our slope through two measured rates. No barrier of a metal precursor, or on a nitride, was checked. As a rough test of energies, one molecule's ligand exchanges in r²SCAN+rVV10 released this share of a whole cycle's measured heat, which includes the film's condensation: 72% for Al₂O₃. RPBE has no dispersion term, so can put a state that dispersion binds, as it does a large adsorbed molecule, far too high. The methods' agreement is therefore also counted without it."}], "members": [{"member": "Si(100)-(2×1), with one H on each dimer atom", "note": "Its own record lists a doubt.", "r²SCAN+rVV10": -0.19, "HSE06-D3(BJ)": -0.29, "rev-vdW-DF2": -0.15, "RPBE": 2.86}, {"member": "hydroxylated α-Al₂O₃(0001), with 15.3 bridging OH per nm²", "note": "Its own record lists a doubt. Its largest rise ends at a product far above its lowest.", "r²SCAN+rVV10": -0.81, "HSE06-D3(BJ)": -0.88, "rev-vdW-DF2": -0.33, "RPBE": 3.1, "ωB97M-V": -0.99}, {"member": "α-cristobalite SiO₂(101) with 4.9 single silanols per nm²", "note": "Its own record lists a doubt.", "r²SCAN+rVV10": -1.04, "HSE06-D3(BJ)": -1.1, "rev-vdW-DF2": -0.78, "RPBE": 1.1, "ωB97M-V": -1.12}, {"member": "β-Si₃N₄(0001) with 6.0 NH₂ and 6.0 NH per nm²", "note": "Its own record lists a doubt. Its path starts with a bond already parted, so its barrier may be only a later part's.", "r²SCAN+rVV10": -0.45, "HSE06-D3(BJ)": -0.46, "rev-vdW-DF2": -0.09, "RPBE": 2.69, "ωB97M-V": -0.55}], "agreement": {"margin": 0.03, "all methods but RPBE": {"on_each_member's_sign": {"agree": 4, "disagree": 0}, "on_each_pair's_order": {"agree": 5, "disagree": 1}}, "all methods": {"on_each_member's_sign": {"agree": 0, "disagree": 4}, "on_each_pair's_order": {"agree": 3, "disagree": 3}}, "HSE06-D3(BJ) against r²SCAN+rVV10": {"on_each_member's_sign": {"agree": 4, "disagree": 0}, "on_each_pair's_order": {"agree": 6, "disagree": 0}, "mean_difference": -0.06, "mean_absolute_difference_as_percent_of_the_mean_size": 9.6, "mean_absolute_difference_in_changes_between_members_as_percent_of_their_mean_size": 9.6}, "rev-vdW-DF2 against r²SCAN+rVV10": {"on_each_member's_sign": {"agree": 4, "disagree": 0}, "on_each_pair's_order": {"agree": 5, "disagree": 1}, "mean_difference": 0.285, "mean_absolute_difference_as_percent_of_the_mean_size": 45.8, "mean_absolute_difference_in_changes_between_members_as_percent_of_their_mean_size": 48.8}, "ωB97M-V against r²SCAN+rVV10": {"on_each_member's_sign": {"agree": 3, "disagree": 0}, "on_each_pair's_order": {"agree": 3, "disagree": 0}, "mean_difference": -0.12, "mean_absolute_difference_as_percent_of_the_mean_size": 15.7, "mean_absolute_difference_in_changes_between_members_as_percent_of_their_mean_size": 16.9}, "RPBE against r²SCAN+rVV10": {"on_each_member's_sign": {"agree": 0, "disagree": 4}, "on_each_pair's_order": {"agree": 4, "disagree": 2}, "mean_difference": 3.06, "mean_absolute_difference_as_percent_of_the_mean_size": 491.6, "mean_absolute_difference_in_changes_between_members_as_percent_of_their_mean_size": 185.6}}}, {"quantity": "the adsorption energy, in eV", "methods_and_checks": [{"for": ["Si(100)-(2×1), with one H on each dimer atom"], "about": "Plane-wave PAW DFT on slabs in the DFT code, with no zero-point terms. A learned potential proposed the structures, r²SCAN+rVV10 converged them, and any other method is a single point on those. This sort of step hasn't been checked against measurements. Where 17 of our saddles' energies from the gas were set against experiments, mostly for small molecules on silicon and metals, r²SCAN+rVV10 was off by 0.38 eV on average (70% of their mean size), and too low in 16. On the same structures the error was 0.30 eV (55%) in rev-vdW-DF2, 0.28 eV (51%) in RPBE. RPBE has no dispersion term, so can put a state that dispersion binds, as it does a large adsorbed molecule, far too high. The methods' agreement is therefore also counted without it."}, {"for": ["hydroxylated α-Al₂O₃(0001), with 15.3 bridging OH per nm²", "α-cristobalite SiO₂(101) with 4.9 single silanols per nm²", "β-Si₃N₄(0001) with 6.0 NH₂ and 6.0 NH per nm²"], "about": "Plane-wave PAW DFT on slabs in the DFT code, with no zero-point terms. A learned potential proposed the structures, r²SCAN+rVV10 converged them, and any other method is a single point on those. This sort of step missed our check against measurements. Against 4 measured apparent activation energies, of silanes with silica's OH and of water with Al–CH₃, with zero-point terms added, r²SCAN+rVV10 was off by 0.27 eV on average (31% of their mean size), and too low in 2. On the same structures the error was 0.26 eV (30%) in HSE06-D3(BJ), 0.28 eV (33%) in rev-vdW-DF2, 0.48 eV (56%) in RPBE. Of 5 differences over 0.3 eV between those cases, r²SCAN+rVV10 had the right sign in 3, and was off by 0.45 eV (55%) on average. One reference was measured in supercritical CO₂, and one is our slope through two measured rates. No barrier of a metal precursor, or on a nitride, was checked. As a rough test of energies, one molecule's ligand exchanges in r²SCAN+rVV10 released this share of a whole cycle's measured heat, which includes the film's condensation: 72% for Al₂O₃. RPBE has no dispersion term, so can put a state that dispersion binds, as it does a large adsorbed molecule, far too high. The methods' agreement is therefore also counted without it."}], "members": [{"member": "Si(100)-(2×1), with one H on each dimer atom", "note": "Its own record lists a doubt.", "r²SCAN+rVV10": -0.8, "HSE06-D3(BJ)": -0.98, "rev-vdW-DF2": -0.8, "RPBE": 0.67}, {"member": "hydroxylated α-Al₂O₃(0001), with 15.3 bridging OH per nm²", "note": "Its own record lists a doubt. Its largest rise ends at a product far above its lowest.", "r²SCAN+rVV10": -1.25, "HSE06-D3(BJ)": -1.43, "rev-vdW-DF2": -0.94, "RPBE": 1.94, "ωB97M-V": -1.47}, {"member": "α-cristobalite SiO₂(101) with 4.9 single silanols per nm²", "note": "Its own record lists a doubt.", "r²SCAN+rVV10": -1.28, "rev-vdW-DF2": -1.58, "RPBE": 0.61}, {"member": "β-Si₃N₄(0001) with 6.0 NH₂ and 6.0 NH per nm²", "note": "Its own record lists a doubt. Its path starts with a bond already parted, so its barrier may be only a later part's.", "r²SCAN+rVV10": -0.97, "HSE06-D3(BJ)": -1.02, "rev-vdW-DF2": -0.83, "RPBE": 0.57, "ωB97M-V": -1.07}]}, {"quantity": "the reaction energy, in eV", "methods_and_checks": [{"for": ["Si(100)-(2×1), with one H on each dimer atom"], "about": "Plane-wave PAW DFT on slabs in the DFT code, with no zero-point terms. A learned potential proposed the structures, r²SCAN+rVV10 converged them, and any other method is a single point on those. This sort of step hasn't been checked against measurements. Where 17 of our saddles' energies from the gas were set against experiments, mostly for small molecules on silicon and metals, r²SCAN+rVV10 was off by 0.38 eV on average (70% of their mean size), and too low in 16. On the same structures the error was 0.30 eV (55%) in rev-vdW-DF2, 0.28 eV (51%) in RPBE. RPBE has no dispersion term, so can put a state that dispersion binds, as it does a large adsorbed molecule, far too high. The methods' agreement is therefore also counted without it."}, {"for": ["hydroxylated α-Al₂O₃(0001), with 15.3 bridging OH per nm²", "α-cristobalite SiO₂(101) with 4.9 single silanols per nm²", "β-Si₃N₄(0001) with 6.0 NH₂ and 6.0 NH per nm²"], "about": "Plane-wave PAW DFT on slabs in the DFT code, with no zero-point terms. A learned potential proposed the structures, r²SCAN+rVV10 converged them, and any other method is a single point on those. This sort of step missed our check against measurements. Against 4 measured apparent activation energies, of silanes with silica's OH and of water with Al–CH₃, with zero-point terms added, r²SCAN+rVV10 was off by 0.27 eV on average (31% of their mean size), and too low in 2. On the same structures the error was 0.26 eV (30%) in HSE06-D3(BJ), 0.28 eV (33%) in rev-vdW-DF2, 0.48 eV (56%) in RPBE. Of 5 differences over 0.3 eV between those cases, r²SCAN+rVV10 had the right sign in 3, and was off by 0.45 eV (55%) on average. One reference was measured in supercritical CO₂, and one is our slope through two measured rates. No barrier of a metal precursor, or on a nitride, was checked. As a rough test of energies, one molecule's ligand exchanges in r²SCAN+rVV10 released this share of a whole cycle's measured heat, which includes the film's condensation: 72% for Al₂O₃. RPBE has no dispersion term, so can put a state that dispersion binds, as it does a large adsorbed molecule, far too high. The methods' agreement is therefore also counted without it."}], "members": [{"member": "Si(100)-(2×1), with one H on each dimer atom", "note": "Its own record lists a doubt.", "r²SCAN+rVV10": 0.05, "HSE06-D3(BJ)": 0.35, "rev-vdW-DF2": -0.5, "RPBE": 0.18}, {"member": "hydroxylated α-Al₂O₃(0001), with 15.3 bridging OH per nm²", "note": "Its own record lists a doubt. Its largest rise ends at a product far above its lowest.", "r²SCAN+rVV10": -0.61, "HSE06-D3(BJ)": -0.82, "rev-vdW-DF2": -0.31, "RPBE": 0.76, "ωB97M-V": -0.73}, {"member": "α-cristobalite SiO₂(101) with 4.9 single silanols per nm²", "note": "Its own record lists a doubt.", "r²SCAN+rVV10": -0.52, "HSE06-D3(BJ)": -0.58, "rev-vdW-DF2": -0.3, "RPBE": 0.38, "ωB97M-V": -0.62}, {"member": "β-Si₃N₄(0001) with 6.0 NH₂ and 6.0 NH per nm²", "note": "Its own record lists a doubt. Its path starts with a bond already parted, so its barrier may be only a later part's.", "r²SCAN+rVV10": 0.03, "HSE06-D3(BJ)": -0.06, "rev-vdW-DF2": 0.21, "RPBE": 1.23, "ωB97M-V": 0.0}], "agreement": {"margin": 0.03, "all methods but RPBE": {"on_each_member's_sign": {"agree": 2, "disagree": 2}, "on_each_pair's_order": {"agree": 2, "disagree": 3, "too_close_to_tell": 1}}, "all methods": {"on_each_member's_sign": {"agree": 0, "disagree": 4}, "on_each_pair's_order": {"agree": 2, "disagree": 4}}, "HSE06-D3(BJ) against r²SCAN+rVV10": {"on_each_member's_sign": {"agree": 3, "disagree": 0, "too_close_to_tell": 1}, "on_each_pair's_order": {"agree": 5, "disagree": 0, "too_close_to_tell": 1}, "mean_difference": -0.015, "mean_absolute_difference_as_percent_of_the_mean_size": 54.5, "mean_absolute_difference_in_changes_between_members_as_percent_of_their_mean_size": 61.7}, "rev-vdW-DF2 against r²SCAN+rVV10": {"on_each_member's_sign": {"agree": 2, "disagree": 1, "too_close_to_tell": 1}, "on_each_pair's_order": {"agree": 2, "disagree": 2, "too_close_to_tell": 2}, "mean_difference": 0.0375, "mean_absolute_difference_as_percent_of_the_mean_size": 103.3, "mean_absolute_difference_in_changes_between_members_as_percent_of_their_mean_size": 102.4}, "ωB97M-V against r²SCAN+rVV10": {"on_each_member's_sign": {"agree": 2, "disagree": 0, "too_close_to_tell": 1}, "on_each_pair's_order": {"agree": 3, "disagree": 0}, "mean_difference": -0.0833, "mean_absolute_difference_as_percent_of_the_mean_size": 21.6, "mean_absolute_difference_in_changes_between_members_as_percent_of_their_mean_size": 14.1}, "RPBE against r²SCAN+rVV10": {"on_each_member's_sign": {"agree": 1, "disagree": 2, "too_close_to_tell": 1}, "on_each_pair's_order": {"agree": 2, "disagree": 3, "too_close_to_tell": 1}, "mean_difference": 0.9, "mean_absolute_difference_as_percent_of_the_mean_size": 297.5, "mean_absolute_difference_in_changes_between_members_as_percent_of_their_mean_size": 158.9}}}]}